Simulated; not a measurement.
{"formula": "Ce2Fe2O3S2", "space_group": "I4/mmm", "property": "infrared spectrum", "method": {"name": "PBEsol+U (U = 4 eV on Ce and 3.5 eV on Fe), from the harmonic vibrations at Γ and the Born charges", "program": "dft", "known_error": "In our tests of r²SCAN on 200 measured infrared and Raman lines of 41 crystals, half of the frequencies were within 1.6% and nine in ten within 7%, soft ones worst, but no intensity was compared with a measurement; none of those tests was on a magnet or was in PBEsol+U."}, "notes": ["By symmetry, the optical modes are 2A1g + B1g + 3Eg, seen in Raman spectra alone; 4A2u + 5Eu, seen in infrared spectra alone; and B2u, seen in neither.", "Only a few kinds of bond are examined in naming a mode's motion, so it may also stretch others.", "The magnetic order has less symmetry than the atoms, and the modes are averaged over its domains, so any splitting that it causes is left out.", "The lines are at their harmonic, transverse frequencies. Stability away from Γ wasn't calculated. Intensities are areas, averaged over directions and for a mole of the formula as it's written. A relative one has the largest as 100, and is null where symmetry forbids the line. Brackets give the direction of the field that is absorbed. Only the main shares of the kinetic energy are given.", "HSE06, or a U, can also open a gap in a crystal that is really a metal, and an insulator's response then doesn't apply to it.", "The remaining notes are on the crystal's structure and ground state.", "r²SCAN leaves the 4f electron of trivalent Ce at the Fermi level, which can make an insulator a metal. A partly filled 4f shell has several states in r²SCAN, and a calculation can end in one that is up to 0.1 eV per atom above the lowest.", "Without a U, r²SCAN can turn an insulating oxide or halide with moments into a metal.", "r²SCAN can give a metal moments that are too large, or that the real one lacks, and can choose the wrong order.", "r²SCAN puts the magnetic metals Cr, Fe and Co too low in energy beside many of their compounds, so this crystal's energy above the hull may be too high."], "caution": "Some of these results are doubtful; see the notes after them.", "structure": {"cell": {"a": 3.996, "c": 17.335}, "sites": [["Ce", "4e", 0, 0, 0.1792], ["Fe", "4c", 0, 0.5, 0], ["O", "2a", 0, 0, 0], ["O", "4d", 0, 0.5, 0.25], ["S", "4e", 0, 0, 0.4042]], "relaxed_in": "r²SCAN", "starting_structure": "a calculated one from the Materials Project"}, "values": {"infrared_active_lines": 9, "strongest_line_cm-1": null}, "ground_state": {"method": "r²SCAN", "program": "dft", "energy_above_hull_meV_per_atom": 67, "magnetic_order": "ferrimagnetic"}, "notes_on_the_results": {"notes": ["In r²SCAN the gap is under 0.3 eV, so the crystal was relaxed again in PBEsol+U, with a U of 4 eV on Ce and 3.5 eV on Fe. These results are for that crystal, and the structure that is given is the one from which it began. The new cell is 2.6% larger, and its gap on the k-mesh is 0.22 eV. In PBEsol+U the least direct gap is only 0.22 eV, under our limit of 0.3 eV, below which the response to a field may not be converged. So the spectrum's numbers are only as calculated, and none but the number of lines counts as a value.", "The Born charges, as means over directions and each element's atoms, are 4.45 for Ce, 2.20 for Fe, −2.97 for O and −2.21 for S. A line's dipole needn't follow from the mean Born charges, since their principal values run from 1.29 to 2.70 for Fe and from −3.36 to −1.50 for O.", "The highest longitudinal wave lies at 556 cm⁻¹.", "The crystal has no gap in r²SCAN, and a separate run found one of 0.46 eV in HSE06. That gap is from a start with the d or f orbitals filled another way, which ends 16 meV per atom below the usual start, with no atom moved. A run from such a start needn't keep the magnetic order.", "The remaining notes are on the crystal's structure and ground state.", "A distortion to a lower symmetry shifts atoms by up to 0.04 Å, which is averaged out in the structure that is given."]}, "run_times": {"this_property": ["r²SCAN+U single point, 4 runs (18 atoms, spin-polarised): from 89 s (25 k-points, light settings) to 4.8 min (36 k-points) on 4 vCPUs (Intel Xeon), summing to 12 min.", "r²SCAN+U search for the lowest filling of the orbitals, 2 runs (18 atoms, 10 k-points, spin-polarised, light settings): 82 s to 8.6 min each on 4 vCPUs (Intel Xeon).", "r²SCAN+U relaxation, 2 runs (18 atoms, spin-polarised): 18 min (288 k-points, 4 steps) and 32 min (160 k-points, 19 steps) on 16 vCPUs (Intel Xeon).", "PBEsol+U single point, 5 runs (spin-polarised): from 41 s (18 atoms, 25 k-points, light settings) to 2.5 min (18 atoms, 36 k-points) on 4 vCPUs (Intel Xeon), summing to 7.8 min.", "PBEsol+U single point, 2 runs (18 atoms, spin-polarised): 2.1 min (162 k-points) and 3.2 min (192 k-points) on 16 vCPUs (Intel Xeon).", "PBEsol+U search for the lowest filling of the orbitals (18 atoms, 10 k-points, spin-polarised, light settings): 8.8 min on 16 vCPUs (Intel Xeon).", "PBEsol+U search for the lowest filling of the orbitals (18 atoms, 10 k-points, spin-polarised, light settings): 39 s on 4 vCPUs (Intel Xeon).", "PBEsol+U relaxation (18 atoms, 160 k-points, spin-polarised, 17 steps): 21 min on 16 vCPUs (Intel Xeon).", "PBEsol+U single point with band energies (9 atoms, 243 k-points, bands at 149 k-points, spin-polarised): 20 s on 16 vCPUs (Intel Xeon).", "PBEsol+U single point with band energies (9 atoms, 243 k-points, bands at 4 k-points, spin-polarised): 65 s on 4 vCPUs (Intel Xeon).", "PBEsol+U DFPT Γ-point phonons, permittivity and Born charges with their ground state (9 atoms, 243 k-points, 400-point k-mesh for the field's response in a reduced basis, 1,176-point k-mesh for the sum of the electric susceptibility, spin-polarised): 26 min on 16 vCPUs (Intel Xeon).", "Together these used 32 vCPU-hours."]}}